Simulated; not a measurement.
{"formula": "CrTiBr6", "space_group": "C2/c", "property": "band gap", "method": {"name": "HSE06, without phonons or spin–orbit coupling", "program": "dft", "known_error": "In our tests on 44 magnetic insulators of 3d metals, HSE06 missed the measured gap, mostly an edge of absorption, by 0.7 eV on average, and was usually too wide."}, "notes": ["Whether the gap is direct is judged in the zone of the magnetic cell, which is twice as large as the crystal's primitive cell and folds its bands.", "HSE06 can hold up moments and open a false gap in a compound that is really a metal, as many with one d electron or a mixed valence are.", "The remaining notes are on the crystal's structure and ground state.", "The crystal's structure is within 0.1 Å of space group P-31c.", "r²SCAN+U+rVV10 can choose the wrong magnetic order, or give one to a crystal that really has none.", "With a U, an order of the d orbitals can distort a crystal far more than it really does."], "values": {"band_gap_eV": 2.14, "gap_type": "indirect", "least_direct_gap_eV": 2.18, "sizes_of_the_largest_moments_within_atomic_spheres_μB": {"Cr": 2.92, "Ti": 0.86}}, "structure": {"cell": {"a": 6.452, "b": 11.166, "c": 12.356, "beta": 90.22}, "sites": [["Cr", "4e", 0, 0.0022, 0.25], ["Ti", "4e", 0, 0.6673, 0.25], ["Br", "8f", 0.1498, 0.1614, 0.8675], ["Br", "8f", 0.17, 0.1556, 0.3692], ["Br", "8f", 0.1814, 0.4911, 0.8678]], "relaxed_in": "r²SCAN+U+rVV10 (U = 1 eV on Cr and 1.4 eV on Ti)", "starting_structure": "a calculated one, made by putting other elements into a structure from the Materials Project or the Crystallography Open Database and relaxing it with the learned potential PET-OMat"}, "ground_state": {"method": "r²SCAN+U+rVV10", "program": "dft", "energy_above_hull_meV_per_atom": 6, "band_gap_eV": 1.28, "magnetic_order": "antiferromagnetic", "kind_of_order_is_decided_in_this_method": false}, "notes_on_the_results": {"notes": ["The remaining notes are on the crystal's structure and ground state.", "The crystal's relaxation began in space group P-31c with 16 atoms in the primitive cell, and didn't keep that symmetry."]}, "run_times": {"this_property": ["HSE06 single point with band energies (32 atoms, 8 k-points, bands at 5 k-points, spin-polarised): 2.8 min on 32 vCPUs (Intel Xeon)."]}}